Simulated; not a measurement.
{"formula": "SrAl4", "space_group": "I4/mmm", "property": "surface energy and work function", "of": {"face": "(0 0 1)", "termination": "half a plane of Sr, with Al at 1.31 Å beneath it as cut"}, "method": {"name": "r²SCAN on a slab", "program": "dft", "known_error": "In our r²SCAN tests, work functions were 0.2 eV too low on average and up to 0.7 (37 faces of 16 crystals), and five elements' mean surface energies within 21% of measurement; compounds' are untested."}, "notes": ["The surface stress is rough: in our test on one face of a metal, it went from 0.8 to 1.9 N/m with the mesh and the thickness.", "The cut leaves half of one plane on each side, and a face that ends in a whole plane can have very different values. The measurements needn't be of this ending.", "The cut breaks 40.3 Sr–Al (3.41 to 3.58 Å) and 5.0 Al–Al (2.62 Å) bonds per nm², for the two new faces together.", "The slab is bare and stoichiometric. A learned potential (PET-OMat) chose its cut and starting positions, from which r²SCAN relaxed it. A reconstruction may have been missed, and no other thickness was tried."], "structure": {"cell": {"a": 4.455, "c": 11.208}, "sites": [["Sr", "2a", 0, 0, 0], ["Al", "4d", 0, 0.5, 0.25], ["Al", "4e", 0, 0, 0.3833]], "relaxed_in": "r²SCAN", "starting_structure": "a calculated one from the Materials Project", "slab": {"atoms": 30, "thickness_A": 16.8, "surface_cell": {"a": 4.46, "b": 8.91, "gamma": 90.0}}}, "values": {"surface_energy_J_per_m2": 1.08, "work_function_eV": 3.11, "tensile_surface_stress_averaged_over_directions_N_per_m": 2.3, "outer_atoms_move_out_from_slab_middle_A": {"Sr": -0.09}}, "measured": ["The measured work function is 3.05 eV, on the (001) face, at room temperature, by ultraviolet photoemission, on a film (Schlipf et al., Physical Review B, 2013).", "A measured value depends on the face, and on how clean and flat the surface was."], "ground_state": {"method": "r²SCAN", "program": "dft", "energy_above_hull_meV_per_atom": 0, "magnetic_order": "none"}, "notes_on_the_results": {"notes": ["Another cut of this face gives 1.12 J/m², as the mean of its two sides."]}, "run_times": {"this_property": ["The learned potential PET-OMat, first guess at the structure, which DFT may not use (5 atoms): 7 s on 4 vCPUs (AMD EPYC).", "The learned potential PET-OMat, screening and relaxations of candidate slabs, 3 runs (at most 112 atoms): from 31 s (1 face) to 2.0 min (12 faces) on 16 vCPUs, summing to 3.1 min.", "r²SCAN relaxation in a fixed cell, 5 runs (cell with vacuum): from 12 s (15 atoms, 81 k-points, 4 steps) to 45 s (40 atoms, 27 k-points, 5 steps) on 16 vCPUs, summing to 2.6 min.", "r²SCAN single point, 7 runs: from 10 s (15 atoms, 169 k-points, cell with vacuum) to 51 s (20 atoms, 169 k-points, cell with vacuum) on 16 vCPUs, summing to 3.5 min.", "r²SCAN single point, 3 runs (5 atoms): from 29 s (2,028 k-points) to 43 s (1,944 k-points) on 4 vCPUs (AMD EPYC), summing to 1.8 min.", "Together these used 2.6 vCPU-hours.", "These runs were for 5 cuts of its faces together."]}}